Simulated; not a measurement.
{"formula": "Ti3FeC", "space_group": "Cmcm", "property": "plasma frequency and Fermi velocity", "method": {"name": "r²SCAN", "program": "The DFT code and BoltzTraP2 26.3.1", "known_error": "In our tests on 28 metals, its plasma frequencies missed the measured ones by 13% in the median and were mostly too high, most of all in the magnets Fe and FeSn, at 1.7 and 2.6 times the measured."}, "notes": ["BoltzTraP2 interpolated the bands from 1630 irreducible k-points. The sums over the Fermi surface are at 300 K, without spin–orbit coupling, averaged over magnetic domains. The plasma frequency is Drude's, unscreened. All electrons are taken to have one mean free path λ, which isn't calculated. Correlations that make electrons heavier are left out.", "These are the figures of the magnetic order that is given, and can change much with that order.", "The remaining notes are on the crystal's structure and ground state.", "r²SCAN puts the magnetic metals Cr, Fe and Co too low in energy beside many of their compounds, so one that has been made can seem unstable, most of all where that element is among its competing phases.", "A non-collinear magnetic order, of which none was calculated, may be lower.", "r²SCAN can give a metal moments that are too large, or that the real one lacks, and can choose the wrong order."], "caution": "The crystal's structure or ground state is in some doubt; see the notes after the results.", "structure": {"cell": {"a": 3.039, "b": 10.86, "c": 8.146}, "sites": [["Ti", "4c", 0, 0.0518, 0.25], ["Ti", "8f", 0, 0.3697, 0.0476], ["Fe", "4c", 0, 0.7415, 0.25], ["C", "4a", 0, 0, 0]], "relaxed_in": "r²SCAN", "starting_structure": "a guess, made by putting other elements into a known structure and scaling its cell"}, "values": {"plasma_frequency_eV": 1.57, "rms_fermi_velocity_1e5_m_per_s": 1.49, "resistivity_times_mean_free_path_1e-16_ohm_m2": 32.2, "lowest_plasma_frequency_eV": 1.4, "highest_plasma_frequency_eV": 1.75, "resistivity_times_mean_free_path_along_best_axis_1e-16_ohm_m2": 25.9, "resistivity_times_mean_free_path_along_worst_axis_1e-16_ohm_m2": 40.6}, "ground_state": {"method": "r²SCAN", "program": "dft", "energy_above_hull_meV_per_atom": 142, "magnetic_order": "antiferromagnetic"}, "notes_on_the_results": {"notes": ["The plasma frequency is 1.75 eV along c, 1.54 along a and 1.40 along b, with a root mean square of 1.57. On their own k-mesh, these sums have 0.57 states per eV and atom at the Fermi level.", "The resistivity times λ is 25.9 × 10⁻¹⁶ Ω m² along c, 33.6 along a and 40.6 along b, with a harmonic mean of 32.2.", "The remaining notes are on the crystal's structure and ground state.", "In its magnetic order, a distortion strains the crystal by up to 0.5% and shifts atoms by up to 0.03 Å, which is averaged out in the structure that is given."]}, "run_times": {"this_property": ["r²SCAN single point with band energies, 11 runs (20 atoms, 320 k-points, spin-polarised): from 59 s (bands at 93 k-points) to 2.3 min (bands at 320 k-points) on 16 vCPUs (AMD EPYC), summing to 19 min.", "BoltzTraP2, band interpolation and Boltzmann transport, 4 runs (20 atoms, 20 bands): from 5 s (93 irreducible k-points) to 23 s (1,630 irreducible k-points) on 4 vCPUs (AMD EPYC), summing to 41 s.", "Together these used 5.1 vCPU-hours."]}}